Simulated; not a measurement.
{"formula": "InBi2", "space_group": "P2_1/m", "property": "Bader charges", "method": {"name": "r²SCAN+rVV10, with Bader's analysis of the density", "program": "our DFT code", "known_error": "In our tests on over 100 crystals, our DFT code's and VASP's mean charges of an element differed by 0.01 e in the median, and by about 0.3 e at most, in perchlorates, where our DFT code's match a calculation with all the electrons."}, "notes": ["Sites are numbered by element in the order of the structure's list, and are given only where an element's atoms differ by 0.05 e or more.", "A Bader charge is not an oxidation state: in a salt it's usually smaller, and in an alloy it also counts how the atoms share the space.", "Our own script averages the atoms' charges, and gives any maximum of the density on a bond between two like atoms of a non-metal or metalloid to those atoms.", "Electrons between the atoms, as in an electride, count as an atom's unless the density has a maximum there.", "The values leave out spin–orbit coupling."], "structure": {"cell": {"a": 4.931, "b": 4.452, "c": 8.803, "beta": 98.5}, "sites": [["In", "2e", 0.0046, 0.25, 0.1627], ["Bi", "2e", 0.5722, 0.25, 0.8695], ["Bi", "2e", 0.7875, 0.25, 0.4626]], "relaxed_in": "r²SCAN+rVV10", "starting_structure": "a calculated one from the Alexandria database"}, "values": {"mean_charges_e": {"In": 0.28, "Bi": -0.14}, "charges_of_unlike_sites_e": {"Bi1": -0.2, "Bi2": -0.08}, "mean_basin_volumes_Å3": {"In": 26.1, "Bi": 34.7}}, "ground_state": {"method": "r²SCAN+rVV10", "program": "our DFT code", "energy_above_hull_meV_per_atom": 61, "magnetic_order": "none"}, "run_times": {"this_property": ["Our DFT code, r²SCAN+rVV10 single point with Bader charges (6 atoms, 480 k-points): 15 s on 16 vCPUs (Intel Xeon)."]}}